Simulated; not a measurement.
{"formula": "MgZn3Se4", "space_group": "P-43m", "property": "a dopant's or impurity's charge states, levels and formation energy", "of": {"defect": "Fe on Zn's site"}, "series": ["Guests on Zn's site in MgZn3Se4 (P-43m)", "Fe on Zn's site in different crystals"], "results": {"r²SCAN": {"method": {"name": "r²SCAN supercell at one k-point, searched from several starting structures in PBEsol, corrected for its size, and set against HSE06's band edges, with the energies of the states that are stable or nearly so from a larger supercell of 96 atoms", "program": "VASP 6.6.1 for the supercells and the alignment of the band edges, and our DFT code for the host's permittivities, gap in HSE06 and competing phases, with our own scripts for the search, the relaxations and the size correction", "known_error": "As it's run here, against 45 measured levels of 3d metals on a site (19 in Si or Ge), this method was 0.21 eV off on average, or 17% of the gap (101% at worst), and mostly too high, where guessing mid-gap is 24% off. Any that it didn't find in the gap (8) count as at its edge. That missed our pass mark, since it often mistook the change from one guest to another. As it's run here, 30 levels of 3d metals were 0.19 eV from measured ones on average, or 22% of their mean depth, and mostly too high. Any that it didn't find in the gap (1) count as at its edge. The tests of the method as it's run here weren't blind: the calculation, and our rules for which values count, were refined after results on those cases had been seen, though nothing was fitted to them. With earlier builds and no larger supercell, a blind test passed our mark on 28 levels of Ti to Cu, nearly all in tetrahedral semiconductors, whose depths were 0.18 eV from measured ones on average (21% of the mean depth), though both in gaps of over 3.5 eV were 0.8 eV too high. Formation energies were checked only for 8 interstitial 3d metals in Si, and were 0.43 eV (16%) from measured ones on average, and mostly too low.", "formation_energies": "They are VASP's, all lowered by 0.02 eV, which is our DFT code's difference from it on single points at a charge of 0, each with its own elements. That is because VASP's PAW files here are lighter."}, "values": {"host_band_gap_in_HSE06_eV": 2.64, "stable_charges": [1, 0], "transition_levels": [{"charges": "+1/0", "above_valence_band_eV": 0.89, "below_conduction_band_eV": 1.75}], "formation_energy_with_fermi_level_at_valence_band_top_eV": {"+1": -0.6, "0": 0.29, "-1": 2.98}, "formation_energy_with_fermi_level_in_mid_gap_eV": 0.29, "growth_for_these_energies": {"favours_the_defect": "most", "chemical_potentials_from_elements_at_0_K_eV": {"Fe": -0.28, "Zn": -1.15}, "in_equilibrium_with": ["the phases into which the crystal would decompose, in its place", "solid FeSe from the Materials Project", "solid ZnSe from the Materials Project"]}, "unpaired_electrons": {"+1": 5, "0": 4}, "capture_of_a_carrier": {"charge_before": 1, "captures": "electron", "zero_phonon_line_eV": 1.75, "relaxation_energy_eV": 0.3, "mean_phonon_energy_meV": 24, "huang_rhys_factor": 12.4, "classical_barrier_to_nonradiative_capture_eV": 1.79, "emission_peak_if_radiative_eV": 1.45, "emission_width_at_300_K_eV": 0.3}}, "bader_charges": {"method": "Bader's partition of r²SCAN's density in our DFT code, on VASP's structures and spins, in units of e. They are usually much smaller than formal charges.", "by_the_cell's_charge": {"+1": {"guest": 1.15, "atom_that_it_replaces": 0.84, "nearest_neighbours": [{"element": "Se", "count": 4, "mean_charge": -1.01, "in_the_perfect_crystal": -1.04}]}, "0": {"guest": 0.98, "atom_that_it_replaces": 0.84, "nearest_neighbours": [{"element": "Se", "count": 4, "mean_charge": -1.08, "in_the_perfect_crystal": -1.04}]}}}, "second_code": {"method": "Our DFT code repeated the stable states in r²SCAN as single points on VASP's structures and spins, with its own PAW files and its own energies of the elements. It then searched each for a lower electronic state, with the spin free and the atoms held. The structures, the band edges, any change in a larger supercell and any hydrogen-like estimate are taken from the first calculation, so those aren't checked.", "levels_above_valence_band": {"(+1/0)": {"VASP_eV": 0.89, "dft_eV": 0.88, "difference_as_percent_of_the_gap": -0.2}}, "formation_energy_from_the_elements_in_mid_gap": {"VASP_eV": 1.17, "dft_eV": 1.16, "difference_as_percent": -1.5}, "search_by_charge": {"+1": "It found no state more than 0.05 eV lower.", "0": "It found no state more than 0.05 eV lower."}}}, "HSE06": {"method": {"name": "HSE06 supercell at one k-point, with the atoms relaxed from where r²SCAN left them after a search in PBEsol, and corrected for its size, with r²SCAN's changes of energy in a larger supercell of 96 atoms", "program": "Our DFT code, after the semilocal runs in VASP 6.6.1, with our own scripts for the search, the relaxations and the size correction", "known_error": "As it's run here, against 45 measured levels of 3d metals on a site (19 in Si or Ge), this method was 0.18 eV off on average, or 16% of the gap (101% at worst), where guessing mid-gap is 24% off. Any that it didn't find in the gap (7) count as at its edge. That missed our pass mark, since it often mistook the change from one guest to another. As it's run here, 30 levels of 3d metals were 0.18 eV from measured ones on average, or 21% of their mean depth. Any that it didn't find in the gap (5) count as at its edge. The tests of the method as it's run here weren't blind: the calculation, and our rules for which values count, were refined after results on those cases had been seen, though nothing was fitted to them."}, "values": {"host_band_gap_eV": 2.64, "stable_charges": [1, 0], "transition_levels": [{"charges": "+1/0", "above_valence_band_eV": 0.43, "below_conduction_band_eV": 2.21}], "capture_of_a_carrier": {"charge_before": 1, "captures": "electron", "zero_phonon_line_eV": 2.21, "relaxation_energy_eV": 0.3, "mean_phonon_energy_meV": 28, "huang_rhys_factor": 10.9, "classical_barrier_to_nonradiative_capture_eV": 3.02, "emission_peak_if_radiative_eV": 1.91, "emission_width_at_300_K_eV": 0.31}}}, "DD-RSH-CAM": {"method": {"name": "DD-RSH-CAM supercell at one k-point, with the atoms relaxed from where r²SCAN left them after a search in PBEsol, and corrected for its size, with r²SCAN's changes of energy in a larger supercell of 96 atoms", "program": "Our DFT code, after the semilocal runs in VASP 6.6.1, with our own scripts for the search, the relaxations and the size correction", "known_error": "As it's run here, against 42 measured levels of 3d metals on a site (19 in Si or Ge), this method was 0.23 eV off on average, or 19% of the gap (89% at worst), where guessing mid-gap is 24% off. Any that it didn't find in the gap (7) count as at its edge. That missed our pass mark, since it often mistook the change from one guest to another. It gave no value for 3 more. As it's run here, 27 levels of 3d metals were 0.44 eV from measured ones on average, or 51% of their mean depth. We count that as a miss. Any that it didn't find in the gap (7) count as at its edge. It gave no value for 3 more, which may be the harder ones. The tests of the method as it's run here weren't blind: the calculation, and our rules for which values count, were refined after results on those cases had been seen, though nothing was fitted to them."}, "values": {"host_band_gap_eV": 3.37, "stable_charges": [1, 0], "transition_levels": [{"charges": "+1/0", "above_valence_band_eV": 0.75, "below_conduction_band_eV": 2.62}], "capture_of_a_carrier": {"charge_before": 1, "captures": "electron", "zero_phonon_line_eV": 2.62, "relaxation_energy_eV": 0.34, "mean_phonon_energy_meV": 28, "huang_rhys_factor": 11.9, "classical_barrier_to_nonradiative_capture_eV": 3.87, "emission_peak_if_radiative_eV": 2.28, "emission_width_at_300_K_eV": 0.33}}}}, "agreement": "The functionals r²SCAN, HSE06 and DD-RSH-CAM agree that this defect can turn positive (a donor level), and that it is stable at a charge of +1 and 0. A level counts here however deep it is, and needn't dope the crystal. The one level that can be compared is (+1/0): r²SCAN, HSE06 and DD-RSH-CAM put it 34%, 16% and 22% of the way up their gaps, and differ by 18% of the gap. These results aren't independent: the hybrids start from r²SCAN's structures and spins, or from each other's, and try no other charge, and r²SCAN takes HSE06's band edges.", "formation_energy_from_the_elements_in_mid_gap": {"about": "The guest comes from its element at 0 K, and any atom that it replaces returns to its own, so no compound limits their chemical potentials. The Fermi level is in the middle of HSE06's gap, and each method has its own lowest charge there. The elements have r²SCAN's structures and magnetic orders in each method, but for weak moments and moves worth under 0.05 eV, and any change that r²SCAN found in a larger supercell is added in each. Unless it's noted otherwise, the r²SCAN and rev-vdW-DF2 values are VASP's, shifted by our DFT code's difference from it on single points in r²SCAN. The HSE06 value comes from the same code and supercells as its levels, with no dispersion forces. The rev-vdW-DF2 value comes from single points in VASP on r²SCAN's structures and spins, at each charge within 0.5 eV of the lowest in r²SCAN. HSE06's and rev-vdW-DF2's formation energies haven't been checked against measurements. HSE06's value rests on elemental Fe, and a hybrid is poorly suited to a magnetic metal.", "r²SCAN": {"program": "VASP, shifted towards our DFT code", "charge": 0, "energy_eV": 1.16}, "HSE06": {"program": "our DFT code", "charge": 0, "energy_eV": 0.36, "by_charge_with_fermi_level_at_valence_band_top_eV": {"+1": -0.07, "0": 0.36}}, "rev-vdW-DF2": {"program": "VASP, shifted towards our DFT code", "charge": 0, "energy_eV": 1.56}, "agreement": {"on_the_sign": "they agree", "spread_eV": 1.2, "spread_as_percent_of_the_mean_size": 117}}, "explaining_quantities": {"about": "These are for the first supercell, and the charges that came out stable, except those whose energy is only an estimate. Each functional relaxes from the last one's structure, and stops once it's predicted to gain under 8 meV more (16 in r²SCAN, after its first step), so distances may be a few hundredths of an Å off its own minimum, or still the last one's. One k-point can split bonds that should be equal, by as much as 6% for a soft centre in a narrow gap, and so a splitting of that size doesn't show a real distortion. A guest's move off its site may be false too. Orbitals are Kohn–Sham ones at the supercell's one k-point, which misses the band edges, and count from that functional's own valence-band top with no correction for the cell's charge, so they aren't transition levels. The nearest atoms needn't all be bonded.", "host_band_edges_on_r²SCAN's_structure_with_the_mean_potentials_aligned": {"r²SCAN": {"valence_band_top_eV": 0.0, "conduction_band_bottom_eV": 2.12}, "HSE06": {"valence_band_top_eV": -0.35, "conduction_band_bottom_eV": 2.29}}, "host_static_permittivity_in_r²SCAN_principal_values": [8.8, 8.8, 8.8], "r²SCAN": {"moments_and_shares": "within VASP's atomic spheres", "nearest_atoms_of_the_replaced_atom_Å": {"Se": [2.46, 2.46, 2.47, 2.47]}, "by_charge": {"+1": {"nearest_atoms_Å": {"Se": [2.42, 2.42, 2.43, 2.43]}, "guest_off_its_site_Å": 0.01, "largest_move_of_a_host_atom_Å": 0.07, "the_cell's_moment_μB": 5, "moment_on_the_guest_μB": 3.74, "highest_filled_orbital": {"eV": -0.46, "percent_on_the_guest": 3}, "lowest_empty_orbital": {"eV": 0.76, "percent_on_the_guest": 88}}, "0": {"nearest_atoms_Å": {"Se": [2.47, 2.47, 2.47, 2.47]}, "guest_off_its_site_Å": 0.01, "largest_move_of_a_host_atom_Å": 0.03, "the_cell's_moment_μB": 4, "moment_on_the_guest_μB": 3.45, "highest_filled_orbital": {"eV": 0.89, "percent_on_the_guest": 90}, "lowest_empty_orbital": {"eV": 1.86, "percent_on_the_guest": 92}}}}, "HSE06": {"moments_and_shares": "Hirshfeld's and Voronoi's, in our DFT code", "nearest_atoms_of_the_replaced_atom_Å": {"Se": [2.46, 2.46, 2.47, 2.47]}, "by_charge": {"+1": {"nearest_atoms_Å": {"Se": [2.42, 2.42, 2.42, 2.42]}, "guest_off_its_site_Å": 0.01, "largest_move_of_a_host_atom_Å": 0.06, "the_cell's_moment_μB": 5, "moment_on_the_guest_μB": 3.96, "highest_filled_orbital": {"eV": -0.5, "percent_on_the_guest": 0}, "lowest_empty_orbital": {"eV": 1.75, "percent_on_the_guest": 68}}, "0": {"nearest_atoms_Å": {"Se": [2.49, 2.49, 2.49, 2.49]}, "guest_off_its_site_Å": 0.0, "largest_move_of_a_host_atom_Å": 0.03, "the_cell's_moment_μB": 4, "moment_on_the_guest_μB": 3.62, "highest_filled_orbital": {"eV": -0.18, "percent_on_the_guest": 54}, "lowest_empty_orbital": {"eV": 3.34, "percent_on_the_guest": 79}}}}, "DD-RSH-CAM": {"moments_and_shares": "Hirshfeld's and Voronoi's, in our DFT code", "nearest_atoms_of_the_replaced_atom_Å": {"Se": [2.47, 2.47, 2.47, 2.47]}, "by_charge": {"+1": {"nearest_atoms_Å": {"Se": [2.44, 2.44, 2.44, 2.44]}, "guest_off_its_site_Å": 0.0, "largest_move_of_a_host_atom_Å": 0.06, "the_cell's_moment_μB": 5, "moment_on_the_guest_μB": 4.33, "highest_filled_orbital": {"eV": -0.5, "percent_on_the_guest": 0}, "lowest_empty_orbital": {"eV": 3.0, "percent_on_the_guest": 69}}, "0": {"nearest_atoms_Å": {"Se": [2.52, 2.52, 2.52, 2.52]}, "guest_off_its_site_Å": 0.0, "largest_move_of_a_host_atom_Å": 0.06, "the_cell's_moment_μB": 4, "moment_on_the_guest_μB": 3.8, "highest_filled_orbital": {"eV": -0.39, "percent_on_the_guest": 2}, "lowest_empty_orbital": {"eV": 4.87, "percent_on_the_guest": 6}}}}}, "structure": {"host": {"relaxed_in": "r²SCAN", "relaxed_by": "our DFT code", "cell": {"a": 5.738}, "sites": [["Mg", "1a", 0, 0, 0], ["Zn", "3c", 0, 0.5, 0.5], ["Se", "4e", 0.2562, 0.2562, 0.2562]], "starting_structure": "an ordered model of a disordered alloy, made by putting other elements into a structure from the Materials Project or the Crystallography Open Database and relaxing it with the learned potential PET-OMat"}, "defect_in_r²SCAN": {"supercell_vectors_Å": [[-5.738, -5.738, 5.738], [-5.738, 5.738, 5.738], [-5.738, 0.0, -11.475]], "the_16_nearest_atoms_from_the_guest_by_charge_Å": {"+1": [["Se", -1.46, 1.37, -1.37], ["Se", 1.46, 1.37, 1.37], ["Se", 1.46, -1.37, -1.38], ["Se", -1.46, -1.37, 1.37], ["Mg", 0.03, -2.87, 2.87], ["Mg", -0.03, -2.87, -2.87], ["Mg", -0.01, 2.87, 2.88], ["Mg", 0.01, 2.87, -2.88], ["Zn", 2.89, -2.89, 0.04], ["Zn", -2.89, -2.89, -0.04], ["Zn", -2.9, 2.89, 0.03], ["Zn", 2.9, 2.89, -0.03], ["Zn", -2.9, 0.04, 2.9], ["Zn", 2.9, -0.03, 2.9], ["Zn", 2.9, 0.04, -2.9], ["Zn", -2.9, -0.03, -2.9]], "0": [["Se", -1.49, -1.4, 1.39], ["Se", 1.49, -1.4, -1.39], ["Se", 1.5, 1.39, 1.39], ["Se", -1.5, 1.39, -1.39], ["Mg", 0.0, -2.85, -2.86], ["Mg", 0.0, -2.86, 2.86], ["Mg", 0.01, 2.86, 2.86], ["Mg", -0.01, 2.86, -2.86], ["Zn", -2.88, 2.87, 0.01], ["Zn", 2.88, 2.87, -0.01], ["Zn", 2.88, -0.01, 2.87], ["Zn", -2.88, 0.0, 2.87], ["Zn", -2.88, -0.01, -2.88], ["Zn", 2.88, 0.0, -2.88], ["Zn", -2.88, -2.88, 0.0], ["Zn", 2.88, -2.88, 0.0]]}}}, "notes": {"on all the methods": ["Charges from +2 to −4 were calculated, in a supercell of 48 atoms whose images lie 9.9 Å apart. There, at one mean-value k-point, away from Γ, VASP relaxed 46 defect structures with PBEsol, and then, with r²SCAN, the best at each charge that the defect held. A relaxation stops, often at its first step in the second functional, once it is predicted to gain under 4 meV more in the first or 8 meV in the second (16 after its first step), and that gain is counted. One that runs out of steps may have up to 50 meV left. The size correction (after Kumagai and Oba) uses a static permittivity of 8.8. Of the structures in PBEsol, 12 began from random distortions, at charges of +1, 0 and −1. Where PBEsol left other forms near the best there, the lowest few were relaxed in r²SCAN too. That stage found no clearly lower state that is counted.", "An electron that might trap itself beside it wasn't sought.", "Only the nearest neighbours are listed, so longer bonds may be left out.", "Every value leaves out spin–orbit coupling, which in r²SCAN narrows the host's gap by 0.12 eV (6%).", "The host was relaxed with its symmetry kept. On a coarser k-mesh that both codes took, VASP's gap with the supercell's PAW files differs from our DFT code's in HSE06 by −0.017 eV (−0.7%), and in DD-RSH-CAM by −0.040 eV (−1.2%).", "DD-RSH-CAM's share of exact exchange comes from the electronic permittivity in r²SCAN, and wasn't made self-consistent. Fitted to the screening in the random-phase approximation on r²SCAN's bands, its inverse range is 1.21 Å⁻¹.", "The search can still miss a lower structure. In 91 settled defects of a random sample, twelve further random starting structures at each charge that they held lowered the least energy at some Fermi level by over 0.1 eV in 11, in r²SCAN's first supercell. The median of those falls was 0.4 eV (17% of the gap), and the largest 1.9 eV. Counting unstable charges too, 27 of 424 states fell by over 0.1 eV. This record's values include no such further random structures.", "To scale any error here, 0.1 eV is 3.8% of this crystal's gap in HSE06. The tests and other runs of ours that the methods' notes cite mostly used earlier builds of the programs."], "on r²SCAN": ["Aligned by the mean electrostatic potential, HSE06's valence-band top lies 0.35 eV below r²SCAN's, and its conduction-band bottom 0.17 eV above r²SCAN's, whose gap is 2.12 eV with the supercell's settings. Unless it is said below, a deep level stays put while those edges move, so its depth changes by that edge's shift.", "With r²SCAN, VASP also relaxed the states that are stable or nearly so in a larger supercell, of 96 atoms whose images lie 14.1 Å apart, and corrected them likewise. That changed their energies by −0.04 eV at +1, −0.01 eV at 0 and −0.04 eV at −1. The results include those changes, while the structures and the relaxation that follows a capture are the first cell's. Any other charge takes the change of the nearest one that was repeated. Counting from the valence-band top, the first cell alone gave (+1/0) at 0.86 eV.", "No negative state was found to be stable in the gap (though the crossing (0/−1) lies only 0.06 eV inside the conduction band).", "At a charge of 0, with four unpaired electrons and 94% of the atoms' spin on one Fe, it has 4 Se at 2.47 Å, where Zn had 4 Se at 2.46 Å. At a charge of +1, with five unpaired electrons and 84% of the atoms' spin on one Fe, it has 4 Se at 2.43 Å, where Zn had 4 Se at 2.46 Å.", "These energies put the crystal 14 meV per atom above its competing phases of other formulas, which is within the functional's error, so it is taken as level with them, which narrows the chemical potentials' range or fixes them.", "At a charge of +1 the defect can capture an electron from the conduction-band bottom, which frees 1.75 eV. The atoms then move, by 1.4 amu^½ Å in mass-weighted distance, and give 0.30 eV to phonons, so the emission peaks at 1.45 eV. Of that relaxation, 0.11 eV is the correction for the cell's size, mostly for the ions' polarisation beyond it. The motion and its forces are only those within the cell. By the forces that set off that motion, the phonons' mean energy is 24 meV, and so the Huang–Rhys factor is 12. That makes the band 0.20 eV wide at half its height in the cold, and 0.30 eV at 300 K. The two states' parabolas cross 1.8 eV up, which is the classical barrier to capture without light. Any error in HSE06's gap passes into these energies. Stiff modes rule the phonons' mean energy, so the Huang–Rhys factor is a lower bound. This isn't the light of a transition within Fe's own d or f shells, which wasn't calculated. In our tests of an earlier version of this method in GaN, emission peaks were 0.15 to 0.9 eV too low, or 4 to 26% of its gap.", "Where Fe has a partly filled d or f shell, its levels are less sure, since r²SCAN misplaces such a shell.", "No formation energy is given at a charge of −4, where the spin that lay lowest in PBEsol had some of its charge in a band, so that the one that was kept may be an excited state.", "With the Fermi level less than 0.60 eV above the valence-band top its energy is below zero, so it would form until it had pushed the Fermi level back.", "HSE06 often makes so wide a gap too narrow, by a few tenths of an eV or, in the widest, by over 2 eV, so levels may lie further from one edge or both than is given, and one just inside the true gap may be missed. The edges' error also passes into the formation energies of charged states, and of those with a shallow or localised carrier.", "The chemical potentials rest on energies at 0 K in r²SCAN, by our DFT code, of the elements, the host and any competing phases, each relaxed within its symmetry and searched for lower magnetic states in small cells. Those phases were picked from lists of known and predicted crystals by earlier calculations and learned potentials' estimates, so one may have been missed. Unmeasured cells that seem to be only the host with a little of the guest weren't counted.", "The formation energy depends only on the difference between the two chemical potentials, and other pairs may give the same."], "on HSE06": ["Our DFT code then relaxed the perfect cell and five of the defect's structures in HSE06, on the same lattice. The perfect cell's atoms hardly moved. The valence-band top and the gap of 2.64 eV are HSE06's by our DFT code for the crystal's own cell, whose atoms were relaxed likewise, but on a k-mesh and with its symmetry kept. That hardly changed the gap.", "At each structure's end our DFT code searched for a lower electronic state, with the net spin free. The atoms were held in that search, so it can miss a state that is lower only once they have moved. At a charge of −4 it found a state 1.44 eV lower, with a net moment of 2.0 μB, which isn't counted, since a carrier is in a band or a wide orbital there, which gains too much by exchange with itself in so small a cell.", "With r²SCAN, VASP also relaxed the states that are stable or nearly so in a larger supercell, of 96 atoms whose images lie 14.1 Å apart, and corrected them likewise. That changed their energies by −0.04 eV at +1, −0.01 eV at 0 and −0.04 eV at −1. HSE06 wasn't run in that cell, and its energies at those charges are given the same changes. Any other charge takes the change of the nearest one that was repeated.", "As the Fermi level rises through the gap, the defect's charge goes from +1 to 0. (+1/0) lies 0.43 eV above the valence-band top and 2.21 eV below the conduction-band bottom. No negative state was found to be stable in the gap (though the crossing (0/−1) lies only 0.33 eV inside the conduction band).", "Counting from the valence-band top, the study from r²SCAN's energies, in the same gap, has (+1/0) at 0.89 eV.", "At a charge of 0, with four unpaired electrons and 91% of the atoms' spin on one Fe, it has 4 Se at 2.49 Å, where Zn had 4 Se at 2.46 Å. At a charge of +1, with five unpaired electrons and 79% of the atoms' spin on one Fe, it has 4 Se at 2.42 Å, where Zn had 4 Se at 2.46 Å.", "The defect's own relaxation in HSE06 gained 0.00 eV at +1, 0.01 eV at 0, 0.01 eV at −1 and 0.06 eV at −4.", "At a charge of +1 the defect can capture an electron from the conduction-band bottom, which frees 2.21 eV. The atoms then move, by 1.8 amu^½ Å in mass-weighted distance, and give 0.30 eV to phonons, so the emission peaks at 1.91 eV. Of that relaxation, 0.11 eV is the correction for the cell's size, mostly for the ions' polarisation beyond it. The motion and its forces are only those within the cell. By the forces that set off that motion, the phonons' mean energy is 28 meV, and so the Huang–Rhys factor is 11. That makes the band 0.21 eV wide at half its height in the cold, and 0.31 eV at 300 K. The two states' parabolas cross 3.0 eV up, which is the classical barrier to capture without light. Any error in HSE06's gap passes into these energies. Stiff modes rule the phonons' mean energy, so the Huang–Rhys factor is a lower bound. This isn't the light of a transition within Fe's own d or f shells, which wasn't calculated. This hybrid's light, as it's calculated here, wasn't checked against measurement.", "Where Fe has a partly filled d or f shell, its levels are less sure, since its starting structures and spins come from semilocal functionals, and a hybrid too can misplace such a shell.", "HSE06 often makes so wide a gap too narrow, by a few tenths of an eV or, in the widest, by over 2 eV, so levels may lie further from one edge or both than is given, and one just inside the true gap may be missed."], "on DD-RSH-CAM": ["Our DFT code then relaxed the perfect cell and five of the defect's structures in DD-RSH-CAM, on the same lattice. The perfect cell's atoms moved by up to 0.02 Å, which gained 0.03 eV, and the defect's structures were given the same moves beforehand. The valence-band top and the gap of 3.37 eV are DD-RSH-CAM's by our DFT code for the crystal's own cell, whose atoms were relaxed likewise, but on a k-mesh and with its symmetry kept. That widened the gap by 0.01 eV. DD-RSH-CAM's share of exact exchange falls from 100% at short range to 17% at long range, which is the inverse of the crystal's electronic permittivity, and is half way between at 0.4 Å.", "At each structure's end our DFT code searched for a lower electronic state, with the net spin free. The atoms were held in that search, so it can miss a state that is lower only once they have moved. For the states that count it found none more than 0.03 eV lower.", "With r²SCAN, VASP also relaxed the states that are stable or nearly so in a larger supercell, of 96 atoms whose images lie 14.1 Å apart, and corrected them likewise. That changed their energies by −0.04 eV at +1, −0.01 eV at 0 and −0.04 eV at −1. DD-RSH-CAM wasn't run in that cell, and its energies at those charges are given the same changes. Any other charge takes the change of the nearest one that was repeated.", "As the Fermi level rises through the gap, the defect's charge goes from +1 to 0. (+1/0) lies 0.75 eV above the valence-band top and 2.62 eV below the conduction-band bottom. No negative state was found to be stable in the gap.", "Counting from the valence-band top, the study from r²SCAN's energies, in HSE06's gap of 2.6 eV, has (+1/0) at 0.89 eV. That puts (+1/0) 1.75 eV below HSE06's conduction-band bottom.", "At a charge of 0, with four unpaired electrons and 95% of the atoms' spin on one Fe, it has 4 Se at 2.52 Å, where Zn had 4 Se at 2.47 Å. At a charge of +1, with five unpaired electrons and 87% of the atoms' spin on one Fe, it has 4 Se at 2.44 Å, where Zn had 4 Se at 2.47 Å.", "The defect's own relaxation in DD-RSH-CAM gained 0.00 eV at +1, 0.02 eV at 0 and 0.02 eV at −1.", "At a charge of +1 the defect can capture an electron from the conduction-band bottom, which frees 2.62 eV. The atoms then move, by 2.0 amu^½ Å in mass-weighted distance, and give 0.34 eV to phonons, so the emission peaks at 2.28 eV. Of that relaxation, 0.12 eV is the correction for the cell's size, mostly for the ions' polarisation beyond it. The motion and its forces are only those within the cell. By the forces that set off that motion, the phonons' mean energy is 28 meV, and so the Huang–Rhys factor is 12. That makes the band 0.23 eV wide at half its height in the cold, and 0.33 eV at 300 K. The two states' parabolas cross 3.9 eV up, which is the classical barrier to capture without light. Any error in DD-RSH-CAM's gap passes into these energies. Stiff modes rule the phonons' mean energy, so the Huang–Rhys factor is a lower bound. This isn't the light of a transition within Fe's own d or f shells, which wasn't calculated. This hybrid's light, as it's calculated here, wasn't checked against measurement.", "Where Fe has a partly filled d or f shell, its levels are less sure, since its starting structures and spins come from semilocal functionals, and a hybrid too can misplace such a shell.", "These further numbers aren't settled. A state at a charge of −4 isn't counted, since our DFT code's search led to an electronic state 2.94 eV lower, for which there is no sound result. A state at a charge of −4 isn't counted, since in the hybrid even the atoms far from the defect moved a long way. If they are counted, then by DD-RSH-CAM's own states, at +1, 0, −1 and −4, the uncounted state at a charge of −4 misses being stable by 7.12 eV, and the uncounted state at a charge of −4 misses being stable by 4.84 eV."]}, "run_times": ["HSE06 single point, with a search for lower states, in our DFT code, 2 runs (48 atoms): 208 to 450 s each on 8 vCPUs (AMD EPYC).", "HSE06 relaxation, with a search for lower states, in our DFT code, 6 runs (48 atoms): 92 to 2,298 s each on 8 vCPUs (AMD EPYC, Intel Xeon).", "HSE06 band edges of the host in our DFT code, 2 runs (8 atoms): 11 s each on 16 vCPUs (AMD EPYC).", "HSE06 relaxation of the host's own cell in our DFT code (8 atoms): 14 s on 8 vCPUs (AMD EPYC).", "DD-RSH-CAM single point, with a search for lower states, in our DFT code, 2 runs (48 atoms): 664 to 978 s each on 8 vCPUs (AMD EPYC, Intel Xeon).", "DD-RSH-CAM relaxation, with a search for lower states, in our DFT code, 6 runs (48 atoms): 188 to 21,217 s each on 8 vCPUs (AMD EPYC, Intel Xeon).", "DD-RSH-CAM band edges of the host in our DFT code, 2 runs (8 atoms): 29 to 48 s each on 16 vCPUs (Intel Xeon).", "DD-RSH-CAM relaxation of the host's own cell in our DFT code (8 atoms): 32 s on 8 vCPUs (Intel Xeon).", "HSE06 single point of a reference in our DFT code, 2 runs (1 to 2 atoms): 23 to 43 s each on 8 vCPUs (AMD EPYC).", "r²SCAN single point, with a search for lower states, in our DFT code, 3 runs (48 atoms): 92 to 132 s each on 8 vCPUs (AMD EPYC, Intel Xeon).", "r²SCAN single point of a reference in our DFT code, 2 runs (1 to 2 atoms): 4 to 8 s each on 8 vCPUs (AMD EPYC)."]}